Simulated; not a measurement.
{"series": "Ions by the loss of NH2 from InH₃₋ₙ(NH2)ₙ, in the gas", "what_changes": "the number of H ligands that NH2 replaces, n", "about": "These values are gathered from the members' own records, and the series may have further members that aren't given here. A pair of members is compared in the methods that have both. The methods disagree on it if two put it in opposite orders, each by more than any stated margin, and it's otherwise too close to tell if one is within that margin. Signs are counted likewise. A percentage is null where the mean size is within the margin. Agreement between methods doesn't show that they're right.", "quantities": [{"quantity": "the threshold at 0 K of dissociative attachment, with the electron on what is lost, in eV", "methods_and_checks": ["A threshold is the least energy that an electron has to bring for the parts at rest, with no barrier or resonance calculated, and a negative one means that the step gives out energy. Single points in PySCF, in a triple-zeta basis with diffuse functions (quadruple zeta for CCSD(T)), on ωB97X-D3(BJ) structures, with a shared spin–orbit shift and, unless the value is vertical, zero-point energy. A member may never have been made. Each ion has the lowest form that any start reached. Other isomers weren't searched for, and may lie lower. Thresholds of attachment aren't checked against measurements."], "members": [{"member": "e⁻ + InH2(NH2) → InH2 + NH2⁻", "ωB97M-V": 2.63, "PBE0-D3(BJ)": 2.62, "r²SCAN-D4": 2.54, "B2GP-PLYP-D3(BJ)": 2.63, "CCSD(T)": 2.6}, {"member": "e⁻ + InH(NH2)2 → InH(NH2) + NH2⁻", "ωB97M-V": 2.53, "PBE0-D3(BJ)": 2.5, "r²SCAN-D4": 2.39, "B2GP-PLYP-D3(BJ)": 2.5, "CCSD(T)": 2.48}, {"member": "e⁻ + In(NH2)3 → In(NH2)2 + NH2⁻", "ωB97M-V": 2.4, "PBE0-D3(BJ)": 2.35, "r²SCAN-D4": 2.22, "B2GP-PLYP-D3(BJ)": 2.36, "CCSD(T)": 2.37}], "agreement": {"margin": 0.05, "all methods": {"on_each_member's_sign": {"agree": 3, "disagree": 0}, "on_each_pair's_order": {"agree": 3, "disagree": 0}}, "PBE0-D3(BJ) against ωB97M-V": {"on_each_member's_sign": {"agree": 3, "disagree": 0}, "on_each_pair's_order": {"agree": 3, "disagree": 0}, "mean_difference": -0.03, "mean_absolute_difference_as_percent_of_the_mean_size": 1.2, "mean_absolute_difference_in_changes_between_members_as_percent_of_their_mean_size": 17.4}, "r²SCAN-D4 against ωB97M-V": {"on_each_member's_sign": {"agree": 3, "disagree": 0}, "on_each_pair's_order": {"agree": 3, "disagree": 0}, "mean_difference": -0.137, "mean_absolute_difference_as_percent_of_the_mean_size": 5.4, "mean_absolute_difference_in_changes_between_members_as_percent_of_their_mean_size": 39.1}, "B2GP-PLYP-D3(BJ) against ωB97M-V": {"on_each_member's_sign": {"agree": 3, "disagree": 0}, "on_each_pair's_order": {"agree": 3, "disagree": 0}, "mean_difference": -0.0233, "mean_absolute_difference_as_percent_of_the_mean_size": 0.9, "mean_absolute_difference_in_changes_between_members_as_percent_of_their_mean_size": 17.4}, "CCSD(T) against ωB97M-V": {"on_each_member's_sign": {"agree": 3, "disagree": 0}, "on_each_pair's_order": {"agree": 3, "disagree": 0}, "mean_difference": -0.0367, "mean_absolute_difference_as_percent_of_the_mean_size": 1.5, "mean_absolute_difference_in_changes_between_members_as_percent_of_their_mean_size": 8.7}}}, {"quantity": "the threshold at 0 K of dissociative ionisation, in eV", "methods_and_checks": ["A threshold is the least energy that an electron has to bring for the parts at rest, with no barrier or resonance calculated, and a negative one means that the step gives out energy. Single points in PySCF, in a triple-zeta basis with diffuse functions (quadruple zeta for CCSD(T)), on ωB97X-D3(BJ) structures, with a shared spin–orbit shift and, unless the value is vertical, zero-point energy. A member may never have been made. Each ion has the lowest form that any start reached. Other isomers weren't searched for, and may lie lower. The check that follows covers only the members that are marked as within it. On 16 measured thresholds of dissociative ionisation (of halomethanes, three hydrides and three carbonyls), ωB97M-V is off by a mean of 0.25 eV (2.1%), which passes the limit of 3% that was set beforehand, as do its trends."], "members": [{"member": "e⁻ + InH2(NH2) → InH2⁺ + NH2 + 2 e⁻", "ωB97M-V": 9.96, "PBE0-D3(BJ)": 9.86, "r²SCAN-D4": 9.87, "B2GP-PLYP-D3(BJ)": 9.92, "CCSD(T)": 10.0}, {"member": "e⁻ + InH(NH2)2 → InH(NH2)⁺ + NH2 + 2 e⁻", "note": "InH(NH2)⁺ keeps 1 imaginary mode, of up to 73i cm⁻¹, which pushing the atoms that way didn't remove.", "ωB97M-V": 9.79, "PBE0-D3(BJ)": 9.67, "r²SCAN-D4": 9.66, "B2GP-PLYP-D3(BJ)": 9.75, "CCSD(T)": 9.86}, {"member": "e⁻ + In(NH2)3 → In(NH2)2⁺ + NH2 + 2 e⁻", "ωB97M-V": 9.71, "PBE0-D3(BJ)": 9.55, "r²SCAN-D4": 9.53, "B2GP-PLYP-D3(BJ)": 9.66, "CCSD(T)": 9.78}], "agreement": {"margin": 0.05, "all methods": {"on_each_member's_sign": {"agree": 3, "disagree": 0}, "on_each_pair's_order": {"agree": 3, "disagree": 0}}, "PBE0-D3(BJ) against ωB97M-V": {"on_each_member's_sign": {"agree": 3, "disagree": 0}, "on_each_pair's_order": {"agree": 3, "disagree": 0}, "mean_difference": -0.127, "mean_absolute_difference_as_percent_of_the_mean_size": 1.3, "mean_absolute_difference_in_changes_between_members_as_percent_of_their_mean_size": 24.0}, "r²SCAN-D4 against ωB97M-V": {"on_each_member's_sign": {"agree": 3, "disagree": 0}, "on_each_pair's_order": {"agree": 3, "disagree": 0}, "mean_difference": -0.133, "mean_absolute_difference_as_percent_of_the_mean_size": 1.4, "mean_absolute_difference_in_changes_between_members_as_percent_of_their_mean_size": 36.0}, "B2GP-PLYP-D3(BJ) against ωB97M-V": {"on_each_member's_sign": {"agree": 3, "disagree": 0}, "on_each_pair's_order": {"agree": 3, "disagree": 0}, "mean_difference": -0.0433, "mean_absolute_difference_as_percent_of_the_mean_size": 0.4, "mean_absolute_difference_in_changes_between_members_as_percent_of_their_mean_size": 4.0}, "CCSD(T) against ωB97M-V": {"on_each_member's_sign": {"agree": 3, "disagree": 0}, "on_each_pair's_order": {"agree": 3, "disagree": 0}, "mean_difference": 0.06, "mean_absolute_difference_as_percent_of_the_mean_size": 0.6, "mean_absolute_difference_in_changes_between_members_as_percent_of_their_mean_size": 12.0}}}, {"quantity": "the threshold at 0 K of dissociative attachment, with the electron on what remains, in eV", "methods_and_checks": ["A threshold is the least energy that an electron has to bring for the parts at rest, with no barrier or resonance calculated, and a negative one means that the step gives out energy. Single points in PySCF, in a triple-zeta basis with diffuse functions (quadruple zeta for CCSD(T)), on ωB97X-D3(BJ) structures, with a shared spin–orbit shift and, unless the value is vertical, zero-point energy. A member may never have been made. Each ion has the lowest form that any start reached. Other isomers weren't searched for, and may lie lower. Thresholds of attachment aren't checked against measurements."], "members": [{"member": "e⁻ + InH2(NH2) → InH2⁻ + NH2", "ωB97M-V": 1.94, "PBE0-D3(BJ)": 1.84, "r²SCAN-D4": 1.77, "B2GP-PLYP-D3(BJ)": 1.95, "CCSD(T)": 1.91}, {"member": "e⁻ + InH(NH2)2 → InH(NH2)⁻ + NH2", "note": "InH(NH2)⁻ keeps 1 imaginary mode, of up to 91i cm⁻¹, which pushing the atoms that way didn't remove.", "ωB97M-V": 1.67, "PBE0-D3(BJ)": 1.59, "r²SCAN-D4": 1.48, "B2GP-PLYP-D3(BJ)": 1.64, "CCSD(T)": 1.63}, {"member": "e⁻ + In(NH2)3 → In(NH2)2⁻ + NH2", "ωB97M-V": 1.27, "PBE0-D3(BJ)": 1.2, "r²SCAN-D4": 1.05, "B2GP-PLYP-D3(BJ)": 1.18, "CCSD(T)": 1.21}], "agreement": {"margin": 0.05, "all methods": {"on_each_member's_sign": {"agree": 3, "disagree": 0}, "on_each_pair's_order": {"agree": 3, "disagree": 0}}, "PBE0-D3(BJ) against ωB97M-V": {"on_each_member's_sign": {"agree": 3, "disagree": 0}, "on_each_pair's_order": {"agree": 3, "disagree": 0}, "mean_difference": -0.0833, "mean_absolute_difference_as_percent_of_the_mean_size": 5.1, "mean_absolute_difference_in_changes_between_members_as_percent_of_their_mean_size": 4.5}, "r²SCAN-D4 against ωB97M-V": {"on_each_member's_sign": {"agree": 3, "disagree": 0}, "on_each_pair's_order": {"agree": 3, "disagree": 0}, "mean_difference": -0.193, "mean_absolute_difference_as_percent_of_the_mean_size": 11.9, "mean_absolute_difference_in_changes_between_members_as_percent_of_their_mean_size": 7.5}, "B2GP-PLYP-D3(BJ) against ωB97M-V": {"on_each_member's_sign": {"agree": 3, "disagree": 0}, "on_each_pair's_order": {"agree": 3, "disagree": 0}, "mean_difference": -0.0367, "mean_absolute_difference_as_percent_of_the_mean_size": 2.7, "mean_absolute_difference_in_changes_between_members_as_percent_of_their_mean_size": 14.9}, "CCSD(T) against ωB97M-V": {"on_each_member's_sign": {"agree": 3, "disagree": 0}, "on_each_pair's_order": {"agree": 3, "disagree": 0}, "mean_difference": -0.0433, "mean_absolute_difference_as_percent_of_the_mean_size": 2.7, "mean_absolute_difference_in_changes_between_members_as_percent_of_their_mean_size": 4.5}}}]}